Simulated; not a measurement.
{"formula": "KMgUBr6", "space_group": "P-31c", "property": "electric field gradients and quadrupole couplings", "method": {"name": "r²SCAN+U (U = 1 eV on uranium)", "program": "dft", "known_error": "In our tests on 74 crystals, none a known magnet or with a U, 83 quadrupole couplings lay typically 10% from the measured ones, but small ones can be far off, and in four salts with nearly degenerate d orbitals Fe's Mössbauer splittings were mostly 1.6 to 3 times too large."}, "notes": ["The gradients are for atoms at rest. Vzz is the tensor's principal value of largest size. A coupling is the size of eQVzz/h, for the isotope's tabulated quadrupole moment Q (Stone, IAEA, INDC(NDS)-0833, 2021).", "Spin–orbit coupling is left out, which can move the gradients at and beside U. In our tests it moved some heavy elements' by next to nothing, and Bi's in Bi₂Se₃ by over half.", "The gradients are those of the magnetic state, whose order, uneven filling of the orbitals or slight distortion can give a site a gradient or an asymmetry that the structure's symmetry forbids. Where it makes a site's atoms differ, the largest is given. An NQR line leaves out the hyperfine field of that order, which would split it.", "The remaining notes are on the crystal's structure and ground state.", "The ground state's moments on uranium are the spins alone, without the orbital moments that spin–orbit coupling brings. The real moments on uranium, and their order, may be quite different, or they may vanish.", "In our tests on UO₂, CeO₂ and CeF₃, the gap in r²SCAN+U was about 1 to 3 eV too narrow (against the measured gaps in Chen and Kaltsoyannis, J. Phys. Chem. C 126, 11426, 2022; Lukens et al., Chemical Science, 2023; and Itoh et al., Journal of Luminescence, 2009).", "With spin–orbit coupling a gap in r²SCAN+U is usually too narrow, so it needn't be nearer the real one than the gap without.", "r²SCAN+U can choose the wrong magnetic order, or give one to a crystal that really has none."], "caution": "The crystal's structure or ground state is in some doubt; see the notes after the results.", "structure": {"cell": {"a": 7.286, "c": 14.119}, "sites": [["K", "2b", 0, 0, 0], ["Mg", "2c", "1/3", "2/3", 0.25], ["U", "2d", "2/3", "1/3", 0.25], ["Br", "12i", 0.0243, 0.3781, 0.1374]], "relaxed_in": "r²SCAN+U (U = 1 eV on uranium)", "starting_structure": "a calculated one from the Alexandria database"}, "values": {"sites": {"K": {"Vzz_1e21_V_per_m2": -0.28, "asymmetry": 0.0, "isotope": "39K", "quadrupole_coupling_size_MHz": 0.41, "highest_NQR_line_MHz": 0.205}, "Mg": {"Vzz_1e21_V_per_m2": -0.123, "asymmetry": 0.0, "isotope": "25Mg", "quadrupole_coupling_size_MHz": 0.592, "highest_NQR_line_MHz": 0.178}, "U": {"Vzz_1e21_V_per_m2": null}, "Br": {"Vzz_1e21_V_per_m2": -10.2, "asymmetry": 0.44, "Vzz_axis": "at 88° to its shortest bond (to Mg)", "isotope": "79Br", "quadrupole_coupling_size_MHz": 76.4, "highest_NQR_line_MHz": 39.4}}}, "ground_state": {"method": "r²SCAN+U", "program": "dft", "energy_above_hull_meV_per_atom": 33, "magnetic_order": "ferromagnetic", "kind_of_order_is_decided_in_this_method": false}, "notes_on_the_results": {"notes": ["In 10²¹ V/m², Vzz comes out as +7.04 (asymmetry 0.00) at U. That isn't given as a value, since the f shell may be partly filled, and this calculation can't be relied on for which of its orbitals are filled.", "By Löwdin's projections, Br's p orbital along the axis of Vzz holds 1.91 electrons, and the two across it 1.82 each on average. These counts move charge from anions to cations, so they compare only between sites with like neighbours, and to about 0.03 electron. In our tests an imbalance of under 0.2 electron followed the gradient poorly.", "The remaining notes are on the crystal's structure and ground state.", "The magnetic order is undecided, since the lowest states are too close to rank with confidence. The spins lie 7.3 Å or more apart and hardly couple, so they would be paramagnetic at all but the lowest temperatures.", "The electrons with a U may settle in several states, and this is the lowest that a search found in this cell."]}, "run_times": {"this_property": ["r²SCAN+U single point with electric field gradients (18 atoms, 75 k-points, spin-polarised): 52 s on 16 vCPUs (Intel Xeon).", "r²SCAN+U single point (18 atoms, 75 k-points, spin-polarised): 41 s on 16 vCPUs (Intel Xeon).", "Together these used 25 vCPU-minutes."]}}